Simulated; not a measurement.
{"formula": "Ca5PdO6", "space_group": "C2/m", "property": "electric field gradients and quadrupole couplings", "method": {"name": "r²SCAN", "program": "dft", "known_error": "In our tests on 74 crystals, none a known magnet or with a U, 83 quadrupole couplings lay typically 10% from the measured ones, but small ones can be far off, and in four salts with nearly degenerate d orbitals Fe's Mössbauer splittings were mostly 1.6 to 3 times too large."}, "notes": ["The gradients are for atoms at rest. Vzz is the tensor's principal value of largest size. A coupling is the size of eQVzz/h, for the isotope's tabulated quadrupole moment Q (Stone, IAEA, INDC(NDS)-0833, 2021). A site's number counts its element's sites in the structure's order.", "The gradients are those of the magnetic state, whose order, uneven filling of the orbitals or slight distortion can give a site a gradient or an asymmetry that the structure's symmetry forbids. Where it makes a site's atoms differ, the largest is given. An NQR line leaves out the hyperfine field of that order, which would split it.", "The remaining notes are on the crystal's structure and ground state.", "r²SCAN can choose the wrong magnetic order, or give one to a crystal that really has none."], "caution": "The crystal's structure or ground state is in some doubt; see the notes after the results.", "values": {"sites": {"Ca1": {"Vzz_1e21_V_per_m2": 1.12, "asymmetry": 0.18, "isotope": "43Ca", "quadrupole_coupling_size_MHz": 1.11, "highest_NQR_line_MHz": 0.237}, "Ca2": {"Vzz_1e21_V_per_m2": -0.61, "asymmetry": 0.1, "isotope": "43Ca", "quadrupole_coupling_size_MHz": 0.604, "highest_NQR_line_MHz": 0.129}, "Ca3": {"Vzz_1e21_V_per_m2": 0.161, "asymmetry": 0.1, "isotope": "43Ca", "quadrupole_coupling_size_MHz": 0.159, "highest_NQR_line_MHz": 0.034}, "Pd": {"Vzz_1e21_V_per_m2": null}, "O1": {"Vzz_1e21_V_per_m2": 5.81, "asymmetry": 0.02, "Vzz_axis": "along its bonds to Ca and Pd", "isotope": "17O", "quadrupole_coupling_size_MHz": 3.6, "highest_NQR_line_MHz": 1.08}, "O2": {"Vzz_1e21_V_per_m2": 5.93, "asymmetry": 0.01, "Vzz_axis": "along its bonds to Ca and Pd", "isotope": "17O", "quadrupole_coupling_size_MHz": 3.67, "highest_NQR_line_MHz": 1.1}}}, "structure": {"cell": {"a": 5.809, "b": 10.059, "c": 5.798, "beta": 109.43}, "sites": [["Ca", "2a", 0, 0, 0], ["Ca", "4g", 0, 0.3367, 0], ["Ca", "4h", 0, 0.1673, 0.5], ["Pd", "2d", 0, 0.5, 0.5], ["O", "4i", 0.2493, 0, 0.7504], ["O", "8j", 0.2489, 0.1671, 0.2481]], "relaxed_in": "r²SCAN", "starting_structure": "a calculated one from the Alexandria database"}, "ground_state": {"method": "r²SCAN", "program": "dft", "energy_above_hull_meV_per_atom": 86, "magnetic_order": "antiferromagnetic"}, "notes_on_the_results": {"notes": ["In 10²¹ V/m², Vzz comes out as +0.1 (asymmetry 0.12) at Pd. That isn't given as a value, since it's what is left of large parts that cancel, on which our codes have disagreed.", "By Löwdin's projections, O1's p orbital along the axis of Vzz holds 1.60 electrons, and the two across it 1.72 each on average; O2's p orbital along the axis of Vzz holds 1.60 electrons, and the two across it 1.72 each on average. These counts move charge from anions to cations, so they compare only between sites with like neighbours, and to about 0.03 electron. In our tests an imbalance of under 0.2 electron followed the gradient poorly.", "The remaining notes are on the crystal's structure and ground state.", "Without a U, the gap in r²SCAN of a compound with moments on an open d shell can be several times too narrow."]}, "run_times": {"this_property": ["r²SCAN single point with electric field gradients (24 atoms, 147 k-points, spin-polarised): 39 s on 16 vCPUs (AMD EPYC).", "r²SCAN single point (24 atoms, 147 k-points, spin-polarised): 31 s on 16 vCPUs (AMD EPYC).", "Together these used 19 vCPU-minutes."]}}